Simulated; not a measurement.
{"formula": "Ba3GaN3", "space_group": "P6_3/m", "property": "lattice thermal conductivity", "of": {"temperature_K": 600}, "method": {"name": "the phonons' Boltzmann equation with three-phonon, four-phonon and isotope scattering, and wave-like tunnelling between branches, on forces from r²SCAN", "program": "The DFT code, phono3py 4.13 and FourPhonon 1.3, with our own scripts for the force constants", "known_error": "In our test of r²SCAN near 300 K on 7 crystals with such strongly damped phonons, it was typically a factor of 1.4 from the measured value, and mostly too low."}, "notes": ["The crystal is taken as perfectly ordered, and any mixing of its elements on one kind of site, as in a solid solution, would usually lower the conductivity, and greatly if their masses differ widely.", "The conductivity is a mean over directions, for the perfect lattice as it is at 0 K, whether or not that survives to this temperature.", "The force constants were fitted to the forces in 86 randomly displaced supercells, with Born charges found by perturbation theory with r²SCAN.", "The strongest bonds set the cubic forces' share, which says little of a loosely held atom.", "The carriers' medians are weighted by the heat that each mode carries, and that of the free path needn't be the product of the other two. These medians follow whichever modes still carry the heat, so more scattering can raise them.", "Branches are counted from the lowest at each wavevector.", "The phonons' mesh has 539 wavevectors, and a listed mode's share of the heat is that of all its equivalent wavevectors together. The modes nearest Γ also stand for the longer waves that the mesh misses, so their shares, and those of the lowest frequencies, depend on the mesh. The four-phonon rates are sampled at random, so the lifetime and share of a mode that is scattered mostly that way can be far off.", "Tunnelling between branches is in the conductivity, and is left out of the shares of the heat and of the medians.", "Wavevectors q are in the reciprocal axes of the conventional cell."], "caution": "Some of these results are doubtful; see the notes after them.", "structure": {"cell": {"a": 8.013, "c": 5.764}, "sites": [["Ba", "6h", 0.3615, 0.0691, 0.25], ["Ga", "2c", "1/3", "2/3", 0.25], ["N", "6h", 0.1085, 0.6914, 0.25]], "relaxed_in": "r²SCAN", "starting_structure": "a calculated one from the Materials Project"}, "values": {"conductivity_W_per_m_K": 1.3, "conductivity_by_axis_W_per_m_K": {"a": 1.1, "b": 1.1, "c": 1.7}, "isotopically_pure_conductivity_W_per_m_K": 1.3, "conductivity_in_100_nm_grains_W_per_m_K": 1.0, "conductivity_by_axis_within_one_100_nm_grain_W_per_m_K": {"a": 0.87, "b": 0.87, "c": 1.4}, "frequency_below_which_heat_is_carried_in_100_nm_grains_cm-1": {"50%": 44, "90%": 215}, "percent_of_heat_by_the_lowest_three_branches_in_100_nm_grains": 62, "lattice_thermal_diffusivity_mm2_per_s": 0.72, "isochoric_heat_capacity_MJ_per_m3_K": 1.75, "heat_carriers": {"median_free_path_nm": 11, "median_speed_km_per_s": 1.9, "median_lifetime_ps": 5.7, "percent_of_heat_capacity_that_carries_half_the_heat": 0.96}, "frequency_below_which_heat_is_carried_cm-1": {"50%": 36, "90%": 189}, "percent_of_heat_by_frequency_cm-1": {"0 to 50": 67, "50 to 100": 18, "100 to 150": 4, "150 to 200": 2, "200 to 250": 3, "250 to 300": 2, "over 300": 4}, "percent_of_heat_by_branch": {"1": 24, "2": 30, "3": 17, "4": 3, "5": 3, "6": 1, "7 to 42": 23}, "modes_that_carry_the_most_heat": [{"branch": 1, "at": "q = (1/7, 0, 0)", "equivalent_wavevectors": 6, "frequency_cm-1": 14, "speed_km_per_s": 2.0, "lifetime_ps": 77, "percent_of_heat": 9.1}, {"branch": 3, "at": "q = (1/7, 0, 1/11)", "equivalent_wavevectors": 12, "frequency_cm-1": 32, "speed_km_per_s": 3.6, "lifetime_ps": 7.8, "percent_of_heat": 4.7}, {"branch": 2, "at": "q = (0, 0, 1/11)", "equivalent_wavevectors": 2, "frequency_cm-1": 11, "speed_km_per_s": 2.0, "lifetime_ps": 130, "percent_of_heat": 4.0}, {"branch": 1, "at": "q = (0, 0, 1/11)", "equivalent_wavevectors": 2, "frequency_cm-1": 11, "speed_km_per_s": 2.0, "lifetime_ps": 130, "percent_of_heat": 4.0}, {"branch": 2, "at": "q = (1/7, 0, 1/11)", "equivalent_wavevectors": 12, "frequency_cm-1": 18, "speed_km_per_s": 1.9, "lifetime_ps": 21, "percent_of_heat": 3.5}, {"branch": 2, "at": "q = (1/7, 0, 0)", "equivalent_wavevectors": 6, "frequency_cm-1": 14, "speed_km_per_s": 2.0, "lifetime_ps": 25, "percent_of_heat": 2.8}, {"branch": 3, "at": "q = (1/7, 0, 0)", "equivalent_wavevectors": 6, "frequency_cm-1": 23, "speed_km_per_s": 3.2, "lifetime_ps": 8.3, "percent_of_heat": 2.5}, {"branch": 2, "at": "q = (1/7, 1/7, 0)", "equivalent_wavevectors": 6, "frequency_cm-1": 24, "speed_km_per_s": 2.0, "lifetime_ps": 24, "percent_of_heat": 2.0}], "heat_capacity_weighted_anharmonic_linewidth_percent_of_frequency": 7.5, "cubic_forces_at_classical_thermal_displacements_percent_of_harmonic": 29, "four_phonon_percent_of_heat_carrying_phonons_scattering": 16, "tunnelling_percent_of_conductivity": 22}, "ground_state": {"method": "r²SCAN", "program": "dft", "energy_above_hull_meV_per_atom": 0, "magnetic_order": "none"}, "notes_on_the_results": {"notes": ["The conductivity would be 17% higher without four-phonon scattering, and unchanged in the relaxation-time approximation.", "Our own correction for the longest sound waves, which phono3py's mesh samples poorly, gives 11% of the conductivity.", "The grains' walls are taken to scatter every phonon. The conductivity in grains includes 0.28 W/(m K) of tunnelling, which was calculated again with the walls' scattering added to the modes' widths. The values by axis within one grain include tunnelling.", "Tunnelling isn't calculated again for the mean values without four-phonon scattering and with one isotope of each element, but is held at 0.28 W/(m K).", "By the fitted force constants, the lowest optical mode at Γ is 67 cm⁻¹, moving the atoms mostly perpendicular to c, with 97% of its kinetic energy on Ba; and the lowest mode of the waves that double the cell, at M, is 36 cm⁻¹, moving the atoms mostly perpendicular to c, with 83% of its kinetic energy on Ba. Under 40 cm⁻¹ the fit can be off by tens of cm⁻¹, and can hide a weak instability. A mode can be low because its atoms are heavy, so these shares needn't show which atom is held most loosely.", "At 600 K its phonons are strongly damped. Heat then also shifts their frequencies, which is left out, and can change the value by a third or more.", "A separate calculation of its harmonic spectrum, by frozen waves, found no imaginary mode at its own wavevectors.", "The remaining notes are on the crystal's structure and ground state.", "At its size, the gap in r²SCAN is typically 20 to 40% too narrow, by our tests, and can be under half the real one."]}, "run_times": {"this_property": ["Drawing of randomly displaced supercells: 1 s on 4 vCPUs (AMD EPYC).", "r²SCAN single point, 86 runs: from 6 s (56 atoms, 4 k-points) to 32 s (70 atoms, 12 k-points) on 16 vCPUs (AMD EPYC), summing to 20 min.", "r²SCAN single point, 4 runs (42 atoms, 6 k-points): 15 to 18 s each on 4 vCPUs (AMD EPYC), summing to 68 s.", "r²SCAN DFPT permittivity and Born charges with their ground state (14 atoms, 175 k-points, further k-points of its own for the field's response): 61 s on 16 vCPUs (AMD EPYC).", "phono3py and FourPhonon, phonon Boltzmann transport with three-phonon scattering and randomly sampled four-phonon processes, after a fit of force constants to given forces (14 atoms, 539 three-phonon q-points): 2.5 min on 16 vCPUs (Intel Xeon).", "Together these used 6.4 vCPU-hours."]}}